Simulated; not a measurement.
{"series": "Guests put into the same voids of amorphous Ru₇₂B₂₈, in which only the guest changes", "guest": "K", "host": "amorphous Ru₇₂B₂₈", "what": "One extra K atom, put in turn into each cell's roomiest void and the roomiest that lies 4.5 Å or more from that, and the lowest way that was found out of the place in which it comes to rest. That can be the site of a host atom, which it has pushed away. These are single hops, often uphill or with neighbours moving too, and not a path across the film.", "method": "Plane-wave PAW DFT in our DFT code, in neutral cells at the host's own lattice, with a Gaussian smearing of 0.1 eV and no vibrational terms. r²SCAN relaxed the atoms to about 0.025 eV/Å, and ran climbing-image elastic bands to 0.06, at the one k-point (¼, ¼, ¼) and without the program's default test that a top has only one unstable direction. Its energies are single points with a search for lower electronic states, on a shifted 2×2×2 mesh, with a smooth cutoff centred on 510 eV, and are extrapolated to no smearing. PBEsol and RPBE have the same structures, scaled to the host's volume in that functional, with no relaxation or search of their own, so a very low barrier can come out negative. They start from r²SCAN's state, or for a foreign guest from V to Ni afresh, with a moment on it.", "search": "The learned potential PET-MAD-S 1.6 let the guest fall, up to six times, to any lower state that it found within 2 Å or behind a barrier under 0.3 eV. It then pulled it in up to 16 directions until it rested in a well 2 Å or more away, and relaxed up to six of those paths. r²SCAN ran up to four of the lowest. From r²SCAN's start, another learned potential then made bands to up to 32 points around the guest, and r²SCAN ran up to three of the lowest. Where r²SCAN met a lower start, both searches proposed again from there, for up to six rounds in all. r²SCAN's lowest band from the last start that moves the guest 1.8 Å or more is given, with any that ends in a well preferred.", "definitions": "The solution energy is the cell's with the guest, less the host's and that of an atom of the guest's element. Where the host relaxed to a lower state once the guest was taken out, that state is the reference (host_settled_by_eV). The barrier is the path's top over its start, and the top over the element is the sum of those two. Any settling of the glass along the path counts in its top and end. Where the guest's resting place includes the chief moves of a still lower state, which the same cell reached once a guest was taken out in another run, that one is the reference (host_settled_in_another_run_by_eV). An element's reference is its crystal, relaxed in each functional: body-centred cubic K. A rate is (kT/h) exp(−barrier/kT), with that prefactor assumed, for a guest that is already at the start. It ignores the hop back, and so is no rate of diffusion. Neighbours lie within 0.45 Å of the sum of the two covalent radii. Charges and volumes are Bader's, and are null where the program warned of unstable basins at or beside the guest, and for Be, whose charges proved erratic. Moments are Hirshfeld's, and in a host that is otherwise no magnet a small one on the cell alone may be an artefact. atoms_near lists those within 3.6 Å of the guest, by their x, y and z from it in Å. band is at the one k-point, and gives each image's distance of the guest from its start in Å, and its energy in eV. Of the other bands, an unfinished one was usually stopped as too high, so its top is no saddle, and one to no well ends under 0.05 eV below its top. band's_warnings are the program's own codes. estimated_change_at_a_relaxed_volume_eV comes from the pressures and the bulk modulus, and isn't included in any value.", "lab_check": "This missed its check. In 16 scored cases in Pd–Cu–Si and Fe–Ni–B glasses, the main method's mean barrier was on average 58% from the measured activation energy of diffusion (as tabulated by Faupel et al., Rev. Mod. Phys., 2003), and too low in all, where our mark was 25%. So these single hops' barriers and rates shouldn't be taken for those of long-range diffusion. Changes between guests in one glass were off by a mean of 0.84 eV, or 95% of their measured size, and 29 of the 45 over 0.3 eV had the right sign. No solution energy was checked.", "known_errors": "Sites differ, so in nitrides and carbides a case's mean solution energy has a standard error of about 0.24 eV (34% of its typical size), and its mean barrier one of 0.23 eV (18%). In other hosts those are 0.16 eV (26%) and 0.18 eV (16%). A missed path leaves a barrier too high, and a missed site leaves a solution energy too high and usually its barrier too low. A settling of the glass that no run exposed counts as binding, and leaves a solution energy too low. The later rounds of the search lowered the first round's top by over 0.1 eV in 161 of 791 voids. In 5% of hops the motion across the top is chiefly the host's, so the barrier of the guest's own step may differ. In 15 cases, a search twice as hard from another seed moved 90 solution energies by a mean of 0.24 eV (31% of their mean size): 22 down and 14 up by over 0.1 eV, and at worst by 2.0. It moved 88 barriers by a mean of 0.29 eV (22% of their mean size): 22 down and 24 up by over 0.1 eV, and at worst by 2.5. It moved those 15 cases' mean barriers by a mean of 0.16 eV (12% of their mean size). Going from the one k-point to the mesh moved 1309 barriers of voids and vacancies by a mean of 0.05 eV (5% of their mean size), and a 3×3×3 mesh then moved 16 voids' barriers by a mean of 0.02 eV (1% of their mean size). VASP's r²SCAN, on the same structures, differed from 23 barriers by a mean of 0.005 eV (0.5% of their mean size). The test of a top's order left 13 voids' barriers unchanged, 12 of them in metallic glasses. Three more, in trial cells of nitrides, gave no comparison, as the repeat found a lower start. No larger cell was tried.", "the_host": {"cells": "3 periodic cells with no surface, chosen from four or five for a low energy and no strong Bragg peak, though so small a cell can be partly ordered or demixed. Learned potentials quenched them from the melt (NEP89, under 1 GPa, at about 10, 40 and 600 K/ps). The learned PET-MAD-S 1.6 annealed each briefly and kept whichever of 270 or more local disturbances, swaps of unlike atoms among them, lowered it, and r²SCAN relaxed it to about zero stress. Such a glass can still settle further, and a deposited film can be more porous, less pure or crystalline.", "atoms_in_a_cell": {"B": 30, "Ru": 78}, "in_r²SCAN_without_spin": {"density_g_cm3": 10.73, "one_cell's_rough_bulk_modulus_GPa": 310, "states_at_the_Fermi_level_per_eV_and_atom": 0.76, "mean_Bader_charges_e": {"B": -0.12, "Ru": 0.05}}}, "over_the_voids": {"solution_energy_eV": {"count": 6, "mean": {"r²SCAN": 4.53, "PBEsol": 4.77, "RPBE": 4.8}, "r²SCAN's_range": [3.91, 4.93], "r²SCAN's_standard_error": 0.16, "methods'_agreement_beyond_0.05_eV": {"on_each_member's_sign": {"agree": 6, "disagree": 0}, "on_each_pair's_order": {"agree": 14, "disagree": 0, "too_close_to_tell": 1}}}, "barrier_eV": {"count": 6, "mean": {"r²SCAN": 2.45, "PBEsol": 2.49, "RPBE": 2.35}, "r²SCAN's_range": [1.7, 4.73], "r²SCAN's_standard_error": 0.48, "methods'_agreement_beyond_0.05_eV": {"on_each_member's_sign": {"agree": 6, "disagree": 0}, "on_each_pair's_order": {"agree": 12, "disagree": 0, "too_close_to_tell": 3}}}, "top_over_the_element_eV": {"count": 6, "mean": {"r²SCAN": 6.98, "PBEsol": 7.27, "RPBE": 7.15}, "r²SCAN's_range": [6.21, 8.64], "r²SCAN's_standard_error": 0.36, "methods'_agreement_beyond_0.05_eV": {"on_each_member's_sign": {"agree": 6, "disagree": 0}, "on_each_pair's_order": {"agree": 14, "disagree": 0, "too_close_to_tell": 1}}}}, "voids": [{"cell": 1, "took_the_site_of_a_host_atom": "Ru", "doubts": ["Some of these results are doubtful; see the notes after them."], "solution_energy_eV": {"r²SCAN": 4.92, "PBEsol": 5.18, "RPBE": 5.17}, "barrier_eV": {"r²SCAN": 1.72, "PBEsol": 1.8, "RPBE": 1.67}, "top_over_the_element_eV": {"r²SCAN": 6.64, "PBEsol": 6.99, "RPBE": 6.84}, "end_over_start_eV": {"r²SCAN": 1.53, "PBEsol": 1.5, "RPBE": 1.46}, "log10_of_the_hop's_rate_per_s": {"100 °C": {"r²SCAN": -10.3, "PBEsol": -11.5, "RPBE": -9.7, "spread": 1.8}, "400 °C": {"r²SCAN": 0.3, "PBEsol": -0.3, "RPBE": 0.6, "spread": 0.9}}, "in_r²SCAN": {"start's_distance_from_the_void_Å": 2.4, "at_the_start": {"neighbours": {"B": {"count": 3, "shortest_Å": 2.71, "mean_Å": 2.81}, "Ru": {"count": 14, "shortest_Å": 2.74, "mean_Å": 3.09}}, "charge_e": 0.58, "volume_Å³": 12.8, "moment_μB": 0.0, "atoms_near": "B 0.47 -0.71 2.57; Ru -1.32 0.28 -2.39; Ru 1.68 -1.63 -1.45; B 1.58 2.26 0.30; Ru -2.32 -1.44 -0.63; Ru 1.07 1.69 -2.06; Ru -1.09 0.83 2.58; Ru -1.76 -1.40 1.88; B 1.06 -2.71 0.43; Ru 1.60 1.13 2.23; Ru 2.99 0.54 -0.25; Ru 2.29 -1.48 1.51; Ru -2.54 1.76 -0.50; Ru -0.44 2.90 1.21; Ru -0.49 -2.36 -2.45"}, "host_atoms_displaced_over_1_Å_at_the_start": {"B": 2, "Ru": 1}, "rise_in_the_cell's_pressure_on_insertion_GPa": 6.7, "estimated_change_at_a_relaxed_volume_eV": {"solution_energy": -0.56, "barrier": -0.11}, "at_the_top": {"neighbours": {"B": {"count": 4, "shortest_Å": 2.9, "mean_Å": 3.11}, "Ru": {"count": 16, "shortest_Å": 2.5, "mean_Å": 3.21}}, "charge_e": 0.58, "volume_Å³": 13.1, "moment_μB": 0.0, "atoms_near": "Ru -0.93 1.93 1.30; Ru 0.70 -2.23 -1.23; B 2.62 0.62 1.07; Ru 2.75 -0.92 -0.28; Ru 0.66 0.20 -2.85; Ru 1.58 -0.46 2.44; Ru -2.91 0.38 -0.56; Ru -1.47 -1.04 -2.50; B -0.20 -3.02 0.64; Ru -1.22 -0.42 2.81; Ru -2.04 -2.31 -0.55; B 0.17 -2.10 2.33; Ru 0.71 2.99 -0.67; B 0.35 1.21 3.05; B -2.75 0.93 1.64; Ru 1.71 2.31 1.78; B 1.86 1.95 -2.13; Ru -1.54 1.74 -2.54"}, "moving_most_across_the_top": "B, 5.0 Å from the guest", "at_the_end": {"neighbours": {"B": {"count": 3, "shortest_Å": 2.78, "mean_Å": 3.05}, "Ru": {"count": 15, "shortest_Å": 2.52, "mean_Å": 3.18}}, "charge_e": 0.59, "volume_Å³": 13.5, "moment_μB": 0.0}, "jump_Å": 1.98, "neighbours_left_behind": 7, "other_atoms_that_moved_over_1_Å": ["B 1.6", "B 1.5", "B 1.4", "B 1.3", "B 1.2", "Ru 1.2", "B 1.1", "Ru 1.0", "B 1.0"], "band": [[0.0, 0.0], [0.4, 0.26], [0.6, 0.07], [0.7, 0.2], [0.9, 0.4], [1.1, 0.92], [1.2, 1.51], [1.4, 1.74], [1.6, 1.7], [1.9, 1.63], [2.0, 1.61]], "moved_with_spin": false, "rise_in_the_cell's_pressure_from_start_to_top_GPa": 0.63}, "notes_on_the_results": {"doubts": ["The motion across the top is chiefly that of other atoms, so the barrier of the hopping atom's own step may differ."]}}, {"cell": 1, "took_the_site_of_a_host_atom": "Ru", "solution_energy_eV": {"r²SCAN": 4.93, "PBEsol": 5.15, "RPBE": 5.25}, "barrier_eV": {"r²SCAN": 2.2, "PBEsol": 2.09, "RPBE": 2.1}, "top_over_the_element_eV": {"r²SCAN": 7.13, "PBEsol": 7.24, "RPBE": 7.35}, "end_over_start_eV": {"r²SCAN": 1.27, "PBEsol": 1.38, "RPBE": 1.14}, "log10_of_the_hop's_rate_per_s": {"100 °C": {"r²SCAN": -16.8, "PBEsol": -15.4, "RPBE": -15.5, "spread": 1.4}, "400 °C": {"r²SCAN": -3.3, "PBEsol": -2.5, "RPBE": -2.6, "spread": 0.8}}, "in_r²SCAN": {"start's_distance_from_the_void_Å": 4.5, "at_the_start": {"neighbours": {"B": {"count": 4, "shortest_Å": 2.64, "mean_Å": 2.87}, "Ru": {"count": 14, "shortest_Å": 2.53, "mean_Å": 3.2}}, "charge_e": 0.59, "volume_Å³": 13.3, "moment_μB": 0.0, "atoms_near": "Ru -1.46 -0.45 -2.02; B 0.62 -1.79 1.84; Ru 0.71 1.63 -2.02; Ru 1.56 0.02 2.35; Ru -1.16 -0.09 2.59; Ru 2.77 0.00 -0.78; B -2.86 -0.44 -0.31; B 0.59 2.87 -0.11; B 2.13 2.05 -0.47; Ru -2.06 -2.00 0.98; Ru -2.85 1.45 0.73; Ru 2.38 -2.22 0.49; B 0.14 1.53 3.01; B -1.46 1.57 -2.62; Ru -0.91 2.76 1.75; Ru -1.34 3.08 -1.01; Ru 1.85 2.57 1.62; Ru 0.09 -3.54 0.60"}, "host_atoms_displaced_over_1_Å_at_the_start": {"B": 7, "Ru": 5}, "rise_in_the_cell's_pressure_on_insertion_GPa": 6.73, "estimated_change_at_a_relaxed_volume_eV": {"solution_energy": -0.56, "barrier": 0.03}, "at_the_top": {"neighbours": {"B": {"count": 4, "shortest_Å": 2.87, "mean_Å": 3.0}, "Ru": {"count": 12, "shortest_Å": 2.46, "mean_Å": 2.97}}, "charge_e": 0.49, "volume_Å³": 12.1, "moment_μB": 0.0, "atoms_near": "Ru -2.24 0.86 -0.58; Ru -1.44 -1.88 -1.08; Ru 1.73 -1.44 -1.35; Ru 0.25 1.63 2.14; Ru 2.34 1.27 0.46; Ru 2.04 -1.25 1.55; B 0.02 -0.40 2.84; Ru 0.04 2.82 -0.58; B 0.02 -0.20 -2.90; Ru -0.45 -2.36 1.86; B -1.80 -0.22 -2.48; Ru -2.46 -0.47 1.90; B 2.87 0.37 -1.27; Ru 1.61 1.20 -2.69; B -2.42 -2.34 0.92; B -0.02 -3.35 -1.12; Ru -1.00 1.66 -2.96"}, "moving_most_across_the_top": "the guest", "at_the_end": {"neighbours": {"B": {"count": 6, "shortest_Å": 2.63, "mean_Å": 2.89}, "Ru": {"count": 15, "shortest_Å": 2.62, "mean_Å": 3.21}}, "charge_e": 0.6, "volume_Å³": 12.8, "moment_μB": 0.0}, "jump_Å": 2.46, "neighbours_left_behind": 8, "other_atoms_that_moved_over_1_Å": ["Ru 2.4", "Ru 1.7", "Ru 1.6", "B 1.3", "B 1.2"], "band": [[0.0, 0.0], [0.6, 0.38], [1.2, 1.64], [1.5, 2.07], [1.8, 2.19], [2.1, 2.15], [2.3, 1.92], [2.5, 1.54], [2.5, 1.45], [2.4, 1.28], [2.5, 1.2]], "other_bands'_tops_eV": ["2.24"], "moved_with_spin": false, "rise_in_the_cell's_pressure_from_start_to_top_GPa": -0.2}}, {"cell": 2, "took_the_site_of_a_host_atom": "Ru", "solution_energy_eV": {"r²SCAN": 4.71, "PBEsol": 4.97, "RPBE": 5.0}, "barrier_eV": {"r²SCAN": 1.7, "PBEsol": 1.69, "RPBE": 1.56}, "top_over_the_element_eV": {"r²SCAN": 6.41, "PBEsol": 6.67, "RPBE": 6.56}, "end_over_start_eV": {"r²SCAN": 0.85, "PBEsol": 0.74, "RPBE": 0.8}, "log10_of_the_hop's_rate_per_s": {"100 °C": {"r²SCAN": -10.0, "PBEsol": -10.0, "RPBE": -8.2, "spread": 1.8}, "400 °C": {"r²SCAN": 0.4, "PBEsol": 0.5, "RPBE": 1.4, "spread": 1.0}}, "in_r²SCAN": {"start's_distance_from_the_void_Å": 2.2, "at_the_start": {"neighbours": {"B": {"count": 4, "shortest_Å": 2.83, "mean_Å": 2.85}, "Ru": {"count": 14, "shortest_Å": 2.68, "mean_Å": 3.12}}, "charge_e": 0.59, "volume_Å³": 12.9, "moment_μB": 0.0, "atoms_near": "Ru 1.07 -2.44 0.30; Ru -1.41 1.80 -1.51; B 2.33 1.09 1.18; B 0.81 -1.44 -2.31; Ru -2.68 -0.15 0.98; B 2.25 -0.41 -1.73; B 0.67 2.47 -1.31; Ru 0.86 2.74 0.81; Ru -1.86 -2.26 -0.59; Ru 0.76 0.74 -2.80; Ru -0.53 0.93 2.85; Ru 1.67 -0.61 2.49; Ru -0.63 -1.80 2.56; Ru 3.10 -0.77 0.29; Ru -1.95 2.43 1.18; Ru 2.73 1.58 -1.11; Ru -1.12 -1.28 -3.04; B -3.26 1.26 -0.48; B -0.59 -3.41 0.96"}, "host_atoms_displaced_over_1_Å_at_the_start": {"B": 3, "Ru": 5}, "rise_in_the_cell's_pressure_on_insertion_GPa": 6.55, "estimated_change_at_a_relaxed_volume_eV": {"solution_energy": -0.53, "barrier": -0.11}, "at_the_top": {"neighbours": {"B": {"count": 5, "shortest_Å": 2.58, "mean_Å": 2.78}, "Ru": {"count": 14, "shortest_Å": 2.71, "mean_Å": 3.22}}, "charge_e": 0.59, "volume_Å³": 13.0, "moment_μB": 0.0, "atoms_near": "B 0.35 0.39 -2.53; B 1.94 -1.79 -0.14; B -2.06 -1.52 0.84; Ru -0.43 2.63 0.45; Ru -2.72 0.29 -0.78; B 1.78 1.34 -1.79; Ru -1.69 -1.97 -1.30; Ru 2.73 0.99 0.24; Ru -1.38 0.00 2.58; Ru 0.93 1.23 2.52; Ru 2.15 -0.67 -1.99; B 2.56 -1.00 1.47; Ru 0.93 -1.54 2.68; Ru 0.21 -3.16 0.70; B 1.61 2.81 1.19; Ru -1.65 0.45 -3.14"}, "moving_most_across_the_top": "B, 3.1 Å from the guest", "at_the_end": {"neighbours": {"B": {"count": 5, "shortest_Å": 2.64, "mean_Å": 2.79}, "Ru": {"count": 14, "shortest_Å": 2.76, "mean_Å": 3.09}}, "charge_e": 0.58, "volume_Å³": 12.4, "moment_μB": 0.0}, "jump_Å": 3.12, "neighbours_left_behind": 10, "other_atoms_that_moved_over_1_Å": ["Ru 3.3", "Ru 3.0", "Ru 2.8", "B 1.3", "B 1.0"], "band": [[0.0, 0.0], [0.2, 0.24], [0.7, 0.68], [0.8, 0.36], [0.9, 0.67], [1.4, 1.69], [1.7, 1.2], [1.9, 1.76], [2.4, 1.5], [2.8, 1.25], [3.1, 0.73]], "other_bands'_tops_eV": ["1.94", "1.98", "2.21 (unfinished)"], "moved_with_spin": false, "rise_in_the_cell's_pressure_from_start_to_top_GPa": 0.63}}, {"cell": 2, "took_the_site_of_a_host_atom": "Ru", "solution_energy_eV": {"r²SCAN": 3.91, "PBEsol": 4.21, "RPBE": 4.16}, "barrier_eV": {"r²SCAN": 4.73, "PBEsol": 4.71, "RPBE": 4.61}, "top_over_the_element_eV": {"r²SCAN": 8.64, "PBEsol": 8.92, "RPBE": 8.77}, "end_over_start_eV": {"r²SCAN": 4.09, "PBEsol": 3.98, "RPBE": 3.96}, "log10_of_the_hop's_rate_per_s": {"100 °C": {"r²SCAN": -51.0, "PBEsol": -50.7, "RPBE": -49.4, "spread": 1.6}, "400 °C": {"r²SCAN": -22.3, "PBEsol": -22.1, "RPBE": -21.4, "spread": 0.9}}, "in_r²SCAN": {"start's_distance_from_the_void_Å": 2.3, "at_the_start": {"neighbours": {"B": {"count": 4, "shortest_Å": 2.72, "mean_Å": 2.98}, "Ru": {"count": 16, "shortest_Å": 2.85, "mean_Å": 3.2}}, "charge_e": 0.62, "volume_Å³": 13.5, "moment_μB": 0.0, "atoms_near": "B 0.26 1.49 -2.26; Ru 0.06 -2.33 -1.64; B -1.25 -2.56 0.15; Ru 0.87 1.30 2.43; Ru 2.09 1.62 -1.26; Ru -1.83 0.89 -2.17; Ru 0.02 -1.41 2.65; Ru 2.82 0.35 1.07; Ru -2.44 -1.14 1.46; Ru -2.07 2.17 0.65; B 2.06 -1.71 1.61; B -1.26 -1.16 -2.74; Ru 0.68 -3.10 0.82; Ru -2.60 -1.63 -1.18; Ru -1.54 0.68 2.90; Ru -0.56 3.06 -1.30; Ru 2.60 -2.07 -0.64; Ru 0.65 -0.20 -3.32; B 3.34 -0.15 -0.89; Ru 0.89 3.27 0.73"}, "host_atoms_displaced_over_1_Å_at_the_start": {"B": 4, "Ru": 5}, "rise_in_the_cell's_pressure_on_insertion_GPa": 6.53, "estimated_change_at_a_relaxed_volume_eV": {"solution_energy": -0.53, "barrier": -0.21}, "at_the_top": {"neighbours": {"B": {"count": 3, "shortest_Å": 2.61, "mean_Å": 2.78}, "Ru": {"count": 15, "shortest_Å": 2.41, "mean_Å": 3.21}}, "charge_e": 0.48, "volume_Å³": 12.2, "moment_μB": 0.0, "atoms_near": "Ru -1.32 1.48 1.37; Ru 0.71 -1.16 -2.04; Ru 1.34 -1.54 1.38; B -1.31 -0.46 -2.20; Ru -2.08 1.28 -1.21; B 2.18 -1.70 -0.53; Ru 2.20 1.34 1.17; Ru -0.78 -0.91 2.57; Ru 0.43 2.47 -1.37; B -0.29 0.94 -2.75; Ru -1.59 -2.78 -0.74; Ru 3.36 -0.16 -1.13"}, "moving_most_across_the_top": "the guest", "at_the_end": {"neighbours": {"B": {"count": 3, "shortest_Å": 2.68, "mean_Å": 2.89}, "Ru": {"count": 14, "shortest_Å": 2.47, "mean_Å": 3.03}}, "charge_e": 0.52, "volume_Å³": 12.2, "moment_μB": 0.0}, "jump_Å": 3.36, "neighbours_left_behind": 14, "other_atoms_that_moved_over_1_Å": ["Ru 1.5", "Ru 1.4", "B 1.3", "Ru 1.3", "B 1.2", "Ru 1.1", "Ru 1.1"], "band": [[0.0, 0.0], [0.0, 0.21], [0.0, 0.35], [0.1, 0.29], [0.4, 1.53], [1.2, 3.38], [2.4, 4.71], [3.2, 4.23], [3.3, 4.38], [3.4, 4.06], [3.4, 4.1]], "band's_warnings": ["neb_end_point"], "other_bands'_tops_eV": ["4.74"], "moved_with_spin": false, "rise_in_the_cell's_pressure_from_start_to_top_GPa": 1.19}}, {"cell": 3, "solution_energy_eV": {"r²SCAN": 4.42, "PBEsol": 4.63, "RPBE": 4.7}, "barrier_eV": {"r²SCAN": 1.79, "PBEsol": 2.07, "RPBE": 1.65}, "top_over_the_element_eV": {"r²SCAN": 6.21, "PBEsol": 6.7, "RPBE": 6.34}, "end_over_start_eV": {"r²SCAN": 0.11, "PBEsol": 0.04, "RPBE": 0.13}, "log10_of_the_hop's_rate_per_s": {"100 °C": {"r²SCAN": -11.2, "PBEsol": -15.0, "RPBE": -9.4, "spread": 5.6}, "400 °C": {"r²SCAN": -0.2, "PBEsol": -2.3, "RPBE": 0.8, "spread": 3.1}}, "host_settled_in_another_run_by_eV": {"r²SCAN": 0.11}, "in_r²SCAN": {"start's_distance_from_the_void_Å": 1.0, "at_the_start": {"neighbours": {"B": {"count": 5, "shortest_Å": 2.65, "mean_Å": 2.84}, "Ru": {"count": 17, "shortest_Å": 2.63, "mean_Å": 3.25}}, "charge_e": 0.59, "volume_Å³": 12.8, "moment_μB": 0.0, "atoms_near": "Ru 0.92 -0.94 2.27; B -1.65 1.76 1.11; B 2.34 0.94 -0.87; Ru -1.37 -1.98 -1.16; Ru -0.88 1.46 -2.06; B -0.89 2.62 -0.32; B -2.21 -1.69 0.79; Ru 2.02 -1.53 -1.73; Ru -0.40 1.27 2.87; Ru -0.58 -2.93 1.08; Ru 3.13 -0.41 0.47; B 0.58 -3.00 -0.96; Ru 1.32 2.79 -0.94; Ru 2.11 1.81 1.66; Ru -3.03 0.15 1.33; Ru 1.43 0.88 -2.90; Ru -1.46 -1.32 2.90; Ru -3.07 -0.06 -1.68; Ru 2.05 -2.77 0.70; Ru -0.57 -0.90 -3.37"}, "host_atoms_displaced_over_1_Å_at_the_start": {"B": 1, "Ru": 1}, "rise_in_the_cell's_pressure_on_insertion_GPa": 5.78, "estimated_change_at_a_relaxed_volume_eV": {"solution_energy": -0.46, "barrier": -0.48}, "at_the_top": {"neighbours": {"B": {"count": 3, "shortest_Å": 2.59, "mean_Å": 2.77}, "Ru": {"count": 17, "shortest_Å": 2.6, "mean_Å": 3.32}}, "charge_e": 0.63, "volume_Å³": 13.9, "moment_μB": 0.0, "atoms_near": "B -1.11 2.08 1.08; Ru 0.25 -2.29 -1.21; B -0.35 2.71 -0.39; Ru 1.49 -0.82 2.27; Ru -0.24 1.77 -2.26; Ru -0.04 -2.64 1.28; B 2.78 0.81 -0.58; Ru 1.95 0.54 -2.49; Ru 0.12 1.30 2.95; Ru -2.39 0.71 2.11; Ru -2.59 -0.02 -2.01; Ru -2.55 1.99 -0.51; Ru -0.08 -0.84 -3.26; Ru 1.92 2.72 -0.86; Ru -0.91 -1.26 3.07; B -2.92 -1.16 1.50; Ru 2.66 1.65 1.65"}, "moving_most_across_the_top": "B, 3.5 Å from the guest", "at_the_end": {"neighbours": {"B": {"count": 4, "shortest_Å": 2.77, "mean_Å": 3.03}, "Ru": {"count": 15, "shortest_Å": 2.63, "mean_Å": 3.13}}, "charge_e": 0.56, "volume_Å³": 12.6, "moment_μB": 0.0}, "jump_Å": 2.06, "neighbours_left_behind": 8, "other_atoms_that_moved_over_1_Å": ["Ru 2.5", "B 2.1", "B 2.0", "B 1.3"], "band": [[0.0, 0.0], [0.3, 0.99], [0.6, 1.95], [1.1, 1.88], [1.6, 1.57], [1.6, 1.57], [1.8, 1.64], [2.1, 1.65], [1.9, 1.01], [2.0, 0.57], [2.1, 0.09]], "moved_with_spin": false, "rise_in_the_cell's_pressure_from_start_to_top_GPa": 2.58}}, {"cell": 3, "took_the_site_of_a_host_atom": "Ru", "solution_energy_eV": {"r²SCAN": 4.29, "PBEsol": 4.5, "RPBE": 4.54}, "barrier_eV": {"r²SCAN": 2.59, "PBEsol": 2.6, "RPBE": 2.53}, "top_over_the_element_eV": {"r²SCAN": 6.88, "PBEsol": 7.09, "RPBE": 7.06}, "end_over_start_eV": {"r²SCAN": 1.42, "PBEsol": 1.15, "RPBE": 1.35}, "log10_of_the_hop's_rate_per_s": {"100 °C": {"r²SCAN": -22.1, "PBEsol": -22.2, "RPBE": -21.2, "spread": 1.0}, "400 °C": {"r²SCAN": -6.2, "PBEsol": -6.3, "RPBE": -5.8, "spread": 0.5}}, "in_r²SCAN": {"start's_distance_from_the_void_Å": 2.1, "at_the_start": {"neighbours": {"B": {"count": 4, "shortest_Å": 2.66, "mean_Å": 2.84}, "Ru": {"count": 17, "shortest_Å": 2.73, "mean_Å": 3.29}}, "charge_e": 0.62, "volume_Å³": 13.4, "moment_μB": 0.0, "atoms_near": "B -0.49 -2.49 -0.79; B -0.36 0.70 -2.60; B 1.68 2.14 0.07; Ru -1.49 2.03 -1.07; Ru 2.28 0.51 1.49; Ru 1.00 -1.91 1.80; Ru -1.70 -0.82 -2.24; Ru -2.33 -1.87 0.02; Ru -2.10 1.69 1.63; Ru 2.83 0.92 -1.15; Ru -0.29 0.14 3.23; B -2.86 -0.41 1.51; Ru 0.60 2.28 2.32; Ru -1.65 -1.99 2.36; Ru 1.49 -3.15 -0.46; Ru 0.74 2.49 -2.39; Ru 1.44 0.00 -3.27; Ru 0.45 -2.35 -2.68"}, "host_atoms_displaced_over_1_Å_at_the_start": {"B": 7, "Ru": 4}, "rise_in_the_cell's_pressure_on_insertion_GPa": 6.18, "estimated_change_at_a_relaxed_volume_eV": {"solution_energy": -0.52, "barrier": -0.17}, "at_the_top": {"neighbours": {"B": {"count": 5, "shortest_Å": 2.66, "mean_Å": 2.87}, "Ru": {"count": 13, "shortest_Å": 2.34, "mean_Å": 3.16}}, "charge_e": 0.56, "volume_Å³": 12.7, "moment_μB": 0.0, "atoms_near": "Ru -0.79 -0.45 2.16; Ru -1.45 -1.55 -1.45; Ru 0.91 1.82 -1.64; B -0.19 0.00 -2.66; B 1.93 1.36 1.23; B -1.11 1.86 1.77; B -0.14 -2.89 0.47; Ru 2.98 0.19 -0.18; Ru 1.76 -0.69 -2.38; Ru 0.52 2.92 0.98; Ru 1.99 -0.37 2.52; B -0.98 2.87 -1.24; Ru -2.06 -2.43 0.94; Ru -1.65 1.36 -2.59; Ru 0.73 -2.93 -1.56; Ru -3.44 -0.24 0.74; B -3.25 -0.16 -1.44"}, "moving_most_across_the_top": "the guest", "at_the_end": {"neighbours": {"B": {"count": 5, "shortest_Å": 2.66, "mean_Å": 2.94}, "Ru": {"count": 14, "shortest_Å": 2.53, "mean_Å": 3.11}}, "charge_e": 0.57, "volume_Å³": 12.7, "moment_μB": 0.0}, "jump_Å": 3.23, "neighbours_left_behind": 13, "other_atoms_that_moved_over_1_Å": ["Ru 2.6", "B 2.1", "B 1.6", "Ru 1.4", "Ru 1.3", "Ru 1.2", "B 1.2", "Ru 1.1", "Ru 1.0", "B 1.0"], "band": [[0.0, 0.0], [0.1, 0.01], [0.9, 1.52], [1.2, 1.92], [0.5, 0.73], [1.0, 2.15], [1.3, 2.4], [1.8, 1.57], [2.4, 2.16], [2.7, 1.98], [3.2, 1.23]], "band_ended_unconverged_with_forces_eV_Å": {"at_its_top": 0.098, "largest": 0.246}, "other_bands'_tops_eV": ["3.34", "3.72 (unfinished)", "3.96 (unfinished)"], "moved_with_spin": false, "rise_in_the_cell's_pressure_from_start_to_top_GPa": 0.94}}], "run_times": ["a search for paths on the learned potential PET-MAD-S 1.6 (109 atoms): 5,398 s on 16 vCPUs (AMD EPYC).", "r²SCAN relaxations and elastic bands in our DFT code, for a guest in a void, 9 runs (109 atoms): 42 to 183 s each on one H100.", "searches for saddles and their ends with a learned potential, and not DFT, 6 runs (109 atoms): 3 to 6 s each on one shared H100.", "searches for lower electronic states, and single points in r²SCAN, PBEsol and RPBE, in our DFT code, 7 runs (108 to 109 atoms): 31 to 118 s each on one H100.", "a search for paths on the learned potential PET-MAD-S 1.6, 3 runs (109 atoms): 2,156 to 2,607 s each on 4 vCPUs (AMD EPYC, Intel Xeon).", "r²SCAN relaxation of an element's crystal in our DFT code (1 atoms): 8 s on 8 vCPUs (AMD EPYC).", "PBEsol relaxation of an element's crystal in our DFT code (1 atoms): 7 s on 8 vCPUs (AMD EPYC).", "RPBE relaxation of an element's crystal in our DFT code (1 atoms): 8 s on 8 vCPUs (AMD EPYC).", "searches for lower electronic states, and single points in r²SCAN, PBEsol and RPBE, in our DFT code, 2 runs (108 atoms): 33 to 41 s each on one H200."]}